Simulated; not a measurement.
{"formula": "Na3SnSi3O9F", "space_group": "C2/m", "property": "Seebeck coefficient against doping and temperature", "of": {"carriers": "holes"}, "method": {"name": "Boltzmann equation at a constant relaxation time, on r²SCAN's bands with spin–orbit coupling", "program": "The DFT code and BoltzTraP2 26.3.1", "known_error": "In our only tests with gaps over 1 eV in r²SCAN, on three oxides and TiCoSb, whose gaps reach 2.2 eV, it fell short of all 14 measured coefficients, typically by a third."}, "notes": ["BoltzTraP2 interpolated the bands from 110 k-points that symmetry leaves distinct, and misses further points near the edges by about 2 meV.", "Each mass is that of one parabolic band with as many holes and the same conductivity or Seebeck coefficient.", "The values without an axis are for grains of all orientations side by side. In so low a symmetry the axes are the conductivity's principal ones, which are found anew at each doping and temperature.", "While one sign of carrier conducts, the coefficient depends on how the relaxation time changes with energy, and not on its length. The second set of values has scattering in proportion to the density of states, which in doped crystals missed measurements by more, nearly always falling short, and sometimes had the wrong sign.", "Doping only moves the Fermi level in the static crystal's bands, which is crude at 10²¹ per cm³. Phonon drag and polarons are left out, and whether the crystal can be so doped or so heated isn't calculated.", "The remaining notes are on the crystal's structure and ground state.", "The gap in r²SCAN is typically 20 to 30% too narrow, by our tests."], "caution": "Some of these results are doubtful; see the notes after them.", "values": {"net_doping_per_cm3": [1e+18, 1e+19, 1e+20, 1e+21], "seebeck_coefficient_microvolt_per_K": {"300 K": [702, 503, 305, 107], "600 K": [750, 552, 353, 154], "900 K": [786, 588, 390, 192]}, "seebeck_coefficient_with_scattering_by_density_of_states_microvolt_per_K": {"300 K": [670, 472, 275, 91], "600 K": [730, 532, 333, 135], "900 K": [765, 567, 368, 170]}, "seebeck_coefficient_by_axis_microvolt_per_K": {"best conducting": {"300 K": [695, 497, 299, 114], "600 K": [751, 552, 354, 150], "900 K": [778, 579, 380, 180]}, "second": {"300 K": [712, 514, 315, 98], "600 K": [734, 535, 336, 132], "900 K": [767, 569, 370, 174]}, "third": {"300 K": [694, 496, 299, 113], "600 K": [780, 582, 384, 195], "900 K": [828, 629, 431, 234]}}, "conductivity_over_relaxation_time_1e18_per_ohm_m_s": {"300 K": [0.0041, 0.041, 0.41, 3.5], "600 K": [0.0028, 0.028, 0.28, 2.4], "900 K": [0.002, 0.02, 0.2, 1.8]}, "conductivity_over_relaxation_time_by_axis_1e18_per_ohm_m_s": {"best conducting": {"300 K": [0.0052, 0.052, 0.51, 4.3], "600 K": [0.0034, 0.034, 0.34, 3.0], "900 K": [0.0024, 0.024, 0.24, 2.1]}, "second": {"300 K": [0.0047, 0.047, 0.47, 4.3], "600 K": [0.0033, 0.033, 0.32, 2.6], "900 K": [0.0022, 0.022, 0.21, 1.8]}, "third": {"300 K": [0.0024, 0.024, 0.24, 1.9], "600 K": [0.0018, 0.018, 0.18, 1.6], "900 K": [0.0015, 0.015, 0.15, 1.5]}}, "fermi_level_below_the_valence_band_top_eV": {"300 K": [-0.16, -0.1, -0.04, 0.04], "600 K": [-0.36, -0.25, -0.13, 0.01], "900 K": [-0.59, -0.41, -0.23, -0.04]}, "conductivity_mass_in_electron_masses": {"300 K": [6.8, 6.8, 6.9, 8.1], "600 K": [10, 10, 10, 12], "900 K": [14, 14, 14, 16]}, "seebeck_mass_in_electron_masses": {"300 K": [5.0, 5.0, 4.9, 3.9], "600 K": [3.7, 3.7, 3.6, 3.2], "900 K": [3.2, 3.2, 3.2, 3.0]}, "highest_power_factor_over_relaxation_time_1e10_W_per_m_K2_s": {"300 K": 5.4, "600 K": 6.1, "900 K": 6.6}, "doping_at_that_power_factor_per_cm3": {"300 K": 4e+20, "600 K": 6e+20, "900 K": 1e+21}, "seebeck_coefficient_at_that_power_factor_microvolt_per_K": {"300 K": 184, "600 K": 194, "900 K": 192}, "gap_of_these_bands_eV": 4.85}, "structure": {"cell": {"a": 10.561, "b": 13.98, "c": 6.527, "beta": 111.78}, "sites": [["Na", "4i", 0.0112, 0, 0.7626], ["Na", "8j", 0.2423, 0.1356, 0.5796], ["Sn", "4g", 0, 0.2238, 0], ["Si", "4h", 0, 0.2856, 0.5], ["Si", "8j", 0.2023, 0.3895, 0.8986], ["O", "4i", 0.3421, 0, 0.0915], ["O", "8j", 0.051, 0.2227, 0.3387], ["O", "8j", 0.1287, 0.3539, 0.6405], ["O", "8j", 0.1347, 0.114, 0.0364], ["O", "8j", 0.1496, 0.3245, 0.0549], ["F", "4i", 0.1491, 0, 0.5693]], "relaxed_in": "r²SCAN", "starting_structure": "a measured one from the Crystallography Open Database"}, "ground_state": {"method": "r²SCAN", "program": "dft", "energy_above_hull_meV_per_atom": 0, "magnetic_order": "none"}, "notes_on_the_results": {"notes": ["The holes are so heavy that they may hop rather than move in bands, which the calculation assumes.", "The bands have a gap of 4.85 eV, against a gap of 4.84 eV without spin–orbit coupling.", "Within 0.3 eV of their top, the valence bands have maxima at the zone-boundary point k = (0, 1, 0) (one valley) and at the zone-boundary point k = (0, 0, 0.5) (one valley, 0.17 eV lower). Here k is in the reciprocal axes of the conventional cell. Valleys with a barrier of under 15 meV between them count as one.", "The highest power factor is sought among the dopings of 10¹⁷ to 10²¹ per cm³ that give the coefficient the carriers' own sign, and leave the Fermi level within 0.5 eV of the gap. At 900 K it is still rising at one of those limits."]}, "run_times": {"this_property": ["r²SCAN+SOC single point with band energies, 3 runs (34 atoms, 24 k-points): from 48 s (bands at 36 k-points) to 2.0 min (bands at 82 k-points) on 16 vCPUs (Intel Xeon), summing to 4.0 min.", "BoltzTraP2, band interpolation and Boltzmann transport (34 atoms, 22 bands, 110 irreducible k-points): 6 s on 4 vCPUs (AMD EPYC).", "BoltzTraP2, band interpolation and search for valleys (34 atoms, 22 bands, 110 irreducible k-points): 2 s on 4 vCPUs (AMD EPYC).", "Together these used 65 vCPU-minutes."]}}